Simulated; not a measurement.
{"case": "F as an interstitial at the interface of NiSi(100) on Si(111)", "method": "The results below are calculated by density functional theory, and not measured. Each follows the name of its functional. The learned potential PET-MAD relaxed 292 starting structures. From its lowest, the roomiest holes and displacements of the best, r²SCAN in our DFT code (PAW, 500 eV, Gaussian smearing of 0.1 eV) relaxed 36 to 0.02 eV/Å on a shifted 3×2 k-mesh, and gave the listed sites' values on 6×4. The slab has a dipole correction. Its two ends are held, at the distance that PET-MAD's relaxation or else the clean cell gave, unless r²SCAN's stress across it was over 0.3 GPa and so reset that. HSE06, also in our DFT code, ran on the whole cell at r²SCAN's structures. Its value is its difference from r²SCAN on 3×2, added to r²SCAN's. Taking that on 2×1 instead moves the energies and shifts that are given by up to 0.11 eV. For 5 of HSE06's sites our DFT code warned that a state with a gap or unpaired electrons might lie lower, which wasn't pursued. Band edges are the bulk crystal's in the same functional, placed in the cell by the potential at its atoms. For the lower density, only each region's lowest site, and any undistorted rival of a distorted one, were relaxed again by r²SCAN in a wider cell, with spin where they had it and values on 3×3. The meshes leave a change of under about 0.03 eV between the densities unresolved. A site has spin only where a moment is given. Nothing has spin–orbit coupling.", "check_against_measurements": "This method failed its check against measurements: r²SCAN missed 14 segregation and partition energies at silicides and germanides by 0.46 eV (root mean square), against 0.28 eV for guessing zero, though nearly all of those rest on one study each and about half weren't at equilibrium. Its shifts at the lowest site missed 22 measured changes in the effective barrier, mostly at unknown densities of dopant, by 0.26 eV, against 0.29 eV for guessing no change, and had the right sign for only 11 of the 15 that were 0.1 eV or more. No measurement tested the segregation energy from the semiconductor's interior, which site is lowest, the barriers themselves, or any value in HSE06 or at the lower density.", "numerical_checks": "In 24 cases at contacts, r²SCAN single points in VASP came within 0.08 eV of our DFT code's for one segregation energy each and any shift, and a finer k-mesh moved those by up to 0.04 eV. A longer search found no lower site for that energy but for a form of Se in Si that only a dense sheet can take. A slab thinner by a fifth moved four dopants' energies at one contact by up to 0.07 eV from the semiconductor's interior and 0.13 eV from the metal's.", "limits": "This is one ordered interface at 0 K, with one dopant atom in each cell. It has no steps, dislocations, vacancies, clusters or second phases, which can dominate a real sample, and nothing tests whether so much of the dopant would dissolve.", "interface": "Calculated figures here are r²SCAN's, unless another method is named. NiSi (MnP type, space group Pnma, with a = 5.11, b = 3.35 and c = 5.57 Å before straining) is laid with its (100) face on Si(111), and its [0 0 1] direction along the semiconductor's [1 −1 0]. The semiconductor has r²SCAN's own lattice, and the contact is strained to fit it, by +3.7% along that direction and −0.4% across it. That leaves it under a mean tension of 3.4 GPa, which a relaxed film lacks. That stress lowers a dopant's energy inside the contact by about 0.11 eV for each 5 Å³ that it adds, and does the opposite for one that shrinks the crystal. This orientation was picked because it fits a small cell, and needn't be the one in which a real film grows. The Si ends in a plane of 4 Si (a whole one has 6). The next plane has 6 Ni, and the one over it 4 Si. The bonds from the semiconductor to the contact, up to 1.2 times the sum of the covalent radii, are 22 Si–Ni of 2.15 to 2.81 Å and 8 Si–Si of 2.48 to 2.66 Å. The slab has 29 Å of the semiconductor under 15 Å of the contact. The contact's far face is held on the strained crystal's sites, and is bare. Hydrogen closes every bond of the semiconductor's far face. The learned potential PET-MAD searched over where each crystal ends and how the two lie, with single atoms of Ni and Si added or removed, and r²SCAN relaxed 10 of its lowest structures. The lowest of those was taken. Short anneals with that potential then found no lower arrangement of the same atoms. The search may have missed a lower structure, and kept only abrupt ones, so any mixing or further reaction of the two crystals is left out. The structure wasn't compared with a measured one.", "definitions": "The segregation energy is that of the cell with F on the lowest site found at the interface, less that with it on the lowest found in one side's interior, both as an interstitial. It is negative where the dopant prefers the interface, which reaches from about 2.2 Å under the boundary to 3.5 Å over it. The boundary is the height at which Si, below, meets NiSi. The energies in sites count from that lowest site at the interface. Every cell is neutral and has one dopant, so in an interior too the dopants form a sheet. Its carriers can pass to the other side, 1 to 2 nm away, so that reference isn't a bulk crystal's at a set Fermi level. The shift is the doped cell's barrier for electrons less the clean cell's, from the electrostatic potential at the deep atoms of each side, so that it includes any band bending in the first 1 to 2 nm. The barrier for holes changes by as much the other way. A barrier lies between the Fermi level and a band edge of bulk Si, and is negative where the Fermi level is in that band. F was also tried in place of Ni or Si, with DFT only where the potential put that near the lowest. Sites that replace different atoms are compared at the chemical potentials that the crystals Si and NiSi set.", "warnings": ["In r²SCAN the fit leaves NiSi under a mean tension of 3.4 GPa, which can move a misfitting dopant's energy there by tenths of an eV from a relaxed film's.", "Some of these results are doubtful; see the notes after them."], "dopant_density_in_1e14_per_cm2": 1.3, "segregation_energy_eV": {"from the interior of Si": {"r2SCAN": -1.29, "HSE06": -1.35}, "from the interior of NiSi": {"r2SCAN": -2.81, "HSE06": -2.93}}, "electron_barrier_shift_eV": {"r2SCAN": 0.08, "HSE06": 0.07}, "lowest_site_at_the_interface": {"relaxed_in": "r2SCAN", "place": "the interface", "sort": "as an interstitial", "height_over_the_boundary_A": -2.0, "neighbours": "1 Si at 1.66 Å"}, "partition_energy_eV": {"inside NiSi less inside Si": {"r2SCAN": 1.52, "HSE06": 1.58}}, "barriers_eV": {"r2SCAN": {"clean": {"for electrons": 0.28, "for holes": 0.49}, "doped": {"for electrons": 0.36, "for holes": 0.41}}, "HSE06": {"clean": {"for electrons": 0.46, "for holes": 0.69}, "doped": {"for electrons": 0.53, "for holes": 0.62}}}, "at_a_lower_density_in_r2SCAN": {"dopant_density_in_1e14_per_cm2": 0.65, "segregation_energy_eV": {"from the interior of Si": -1.29, "from the interior of NiSi": -2.83}, "electron_barrier_shift_eV": 0.04, "neighbours_at_the_interface": "1 Si at 1.66 Å"}, "over_all_sorts_of_site_in_r2SCAN": {"lowest_sort": {"at the interface": "in place of Si", "inside Si": "as an interstitial", "inside NiSi": "in place of Si"}, "segregation_energy_eV": {"from the interior of Si": -1.62, "from the interior of NiSi": -2.66}, "electron_barrier_shift_eV": 0.1}, "sites": [{"relaxed_in": "r2SCAN", "place": "the interior of Si", "sort": "as an interstitial", "height_over_the_boundary_A": -16.6, "neighbours": "2 Si at 1.76 Å", "counts_as_the_interface": false, "energy_eV": {"r2SCAN": 1.38}, "raises_the_upper_ends_levels_against_the_lowers_by_eV": {"r2SCAN": 0.33}}, {"relaxed_in": "r2SCAN", "place": "the interior of Si", "sort": "as an interstitial", "height_over_the_boundary_A": -16.3, "neighbours": "2 Si at 1.76 Å", "counts_as_the_interface": false, "energy_eV": {"r2SCAN": 1.29, "HSE06": 1.35}, "raises_the_upper_ends_levels_against_the_lowers_by_eV": {"r2SCAN": 0.39}}, {"relaxed_in": "r2SCAN", "place": "the interface", "sort": "as an interstitial", "height_over_the_boundary_A": -2.1, "neighbours": "1 Si at 1.67 Å", "counts_as_the_interface": true, "energy_eV": {"r2SCAN": 0.14, "HSE06": 0.22}, "electron_barrier_shift_eV": {"r2SCAN": 0.11, "HSE06": 0.1}}, {"relaxed_in": "r2SCAN", "place": "the interface", "sort": "as an interstitial", "height_over_the_boundary_A": -2.0, "neighbours": "1 Si at 1.66 Å", "counts_as_the_interface": true, "energy_eV": {"r2SCAN": 0.0, "HSE06": 0.0}, "electron_barrier_shift_eV": {"r2SCAN": 0.08, "HSE06": 0.07}}, {"relaxed_in": "r2SCAN", "place": "the interface", "sort": "as an interstitial", "height_over_the_boundary_A": -1.8, "neighbours": "1 Si at 1.64 Å", "largest_move_of_another_atom_A": 0.7, "counts_as_the_interface": true, "energy_eV": {"r2SCAN": 0.22}, "electron_barrier_shift_eV": {"r2SCAN": 0.12}}, {"relaxed_in": "r2SCAN", "place": "the interface", "sort": "as an interstitial", "height_over_the_boundary_A": -1.6, "neighbours": "1 Si at 1.63 Å", "largest_move_of_another_atom_A": 0.9, "counts_as_the_interface": true, "energy_eV": {"r2SCAN": 0.38}, "electron_barrier_shift_eV": {"r2SCAN": 0.07}}, {"relaxed_in": "r2SCAN", "place": "the first atomic layer of Si", "sort": "in place of Si", "height_over_the_boundary_A": -1.5, "neighbours": "1 Si at 1.67 Å", "replaces_atom": 109, "moved_off_that_site_A": 1.1, "largest_move_of_another_atom_A": 1.0, "counts_as_the_interface": true, "energy_eV": {"r2SCAN": -0.24}, "electron_barrier_shift_eV": {"r2SCAN": 0.12}}, {"relaxed_in": "r2SCAN", "place": "the first atomic layer of Si", "sort": "in place of Si", "height_over_the_boundary_A": -1.1, "neighbours": "1 Si at 1.66 Å", "replaces_atom": 109, "moved_off_that_site_A": 1.0, "counts_as_the_interface": true, "energy_eV": {"r2SCAN": -0.33, "HSE06": -0.22}, "electron_barrier_shift_eV": {"r2SCAN": 0.1, "HSE06": 0.08}}, {"relaxed_in": "r2SCAN", "place": "the interior of NiSi", "sort": "in place of Ni", "height_over_the_boundary_A": 8.4, "neighbours": "1 Si at 1.66 Å", "replaces_atom": 163, "moved_off_that_site_A": 1.2, "counts_as_the_interface": false, "energy_eV": {"r2SCAN": 2.35}}, {"relaxed_in": "r2SCAN", "place": "the interior of NiSi", "sort": "as an interstitial", "height_over_the_boundary_A": 8.7, "neighbours": "1 Si at 1.68 Å and 1 Ni at 2.01 Å", "largest_move_of_another_atom_A": 0.6, "counts_as_the_interface": false, "energy_eV": {"r2SCAN": 2.9}}, {"relaxed_in": "r2SCAN", "place": "the interior of NiSi", "sort": "as an interstitial", "height_over_the_boundary_A": 9.0, "neighbours": "1 Si at 1.64 Å and 1 Ni at 2.02 Å", "largest_move_of_another_atom_A": 0.8, "counts_as_the_interface": false, "energy_eV": {"r2SCAN": 2.81, "HSE06": 2.93}}, {"relaxed_in": "r2SCAN", "place": "the interior of NiSi", "sort": "in place of Si", "height_over_the_boundary_A": 9.7, "neighbours": "3 Ni at 1.99 to 2.10 Å", "replaces_atom": 169, "moved_off_that_site_A": 0.7, "counts_as_the_interface": false, "energy_eV": {"r2SCAN": 2.33}}], "change_in_an_electrons_potential_energy": {"about": "In r²SCAN, with the dopant on that lowest site: the median over the other atoms in slices of 4 Å, against the deep atoms of Si.", "height_over_the_boundary_A": [-29, -26, -23, -19, -14, -10, -6, -2, 2, 6, 10, 14], "eV": [0.0, 0.0, 0.0, 0.0, 0.0, 0.0, 0.0, -0.05, -0.1, -0.08, -0.08, -0.08]}, "structures": {"about": "Cartesian positions in Å, both relaxed in r²SCAN. The doped one has the lowest site at the interface, and began from PET-MAD's relaxed structure. Atoms count from 1.", "cell": [[0.0, 6.6678, 0.0], [-11.5489, 0.0, 0.0], [0.0, 0.0, 59.4635]], "boundary_z": 37.25, "held_atoms": [1, 2, 8, 9, 15, 16, 22, 23, 29, 30, 36, 37, 43, 44, 45, 46, 47, 48, 172, 176, 177, 178, 188, 192, 193, 194, 204, 208, 209, 210, 220, 224, 225, 226], "clean": ["Si -1.926 3.336 7.995", "Si -0.001 4.447 8.755", "Si 0.000 4.446 11.110", "Si -9.624 5.557 11.896", "Si -9.624 5.556 14.252", "Si -7.699 -0.001 15.038", "Si -7.698 -0.002 17.395", "Si -3.851 0.001 7.995", "Si -1.926 1.113 8.755", "Si -1.925 1.112 11.109", "Si 0.000 2.223 11.896", "Si 0.001 2.222 14.252", "Si -9.623 3.333 15.038", "Si -9.623 3.333 17.395", "Si -9.625 3.336 7.995", "Si -7.700 4.447 8.755", "Si -7.699 4.446 11.110", "Si -5.774 5.557 11.896", "Si -5.774 5.556 14.252", "Si -3.849 -0.001 15.038", "Si -3.848 -0.001 17.395", "Si -0.001 0.001 7.995", "Si -9.625 1.113 8.754", "Si -9.624 1.112 11.109", "Si -7.699 2.223 11.896", "Si -7.699 2.222 14.253", "Si -5.774 3.333 15.038", "Si -5.773 3.333 17.395", "Si -5.776 3.336 7.995", "Si -3.851 4.446 8.755", "Si -3.850 4.446 11.110", "Si -1.925 5.557 11.896", "Si -1.924 5.556 14.253", "Si 0.001 -0.001 15.039", "Si 0.001 -0.001 17.396", "Si -7.700 0.001 7.995", "Si -5.776 1.113 8.754", "Si -5.775 1.112 11.109", "Si -3.850 2.223 11.896", "Si -3.849 2.222 14.252", "Si -1.924 3.333 15.038", "Si -1.923 3.332 17.395", "H -1.925 3.336 6.500", "H -3.851 0.001 6.500", "H -9.625 3.336 6.500", "H -0.001 0.001 6.500", "H -5.775 3.336 6.500", "H -7.700 0.001 6.500", "Si -5.773 1.109 18.181", "Si -5.772 1.109 20.538", "Si -3.848 2.220 21.323", "Si -3.848 2.220 23.680", "Si -1.922 3.327 24.465", "Si -1.921 3.324 26.821", "Si 0.000 4.438 27.602", "Si -0.004 4.434 29.955", "Si -9.640 5.555 30.729", "Si -7.698 4.443 18.182", "Si -7.697 4.443 20.540", "Si -5.771 5.554 21.324", "Si -5.770 5.553 23.682", "Si -3.845 -0.002 24.468", "Si -3.843 -0.001 26.825", "Si -1.919 1.106 27.626", "Si -1.918 1.105 29.992", "Si -11.525 2.216 30.754", "Si -1.923 1.110 18.182", "Si -1.922 1.109 20.540", "Si 0.003 2.220 21.324", "Si 0.005 2.219 23.682", "Si -9.619 3.332 24.468", "Si -9.617 3.333 26.825", "Si -7.693 4.440 27.626", "Si -7.692 4.438 29.992", "Si -5.751 5.550 30.754", "Si -3.848 4.444 18.181", "Si -3.847 4.443 20.538", "Si -1.922 5.553 21.325", "Si -1.921 5.552 23.683", "Si 0.003 -0.003 24.470", "Si 0.004 -0.003 26.828", "Si -9.615 1.109 27.602", "Si -9.611 1.109 29.956", "Si -7.690 2.209 30.774", "Si -9.622 1.110 18.181", "Si -9.621 1.109 20.538", "Si -7.697 2.220 21.325", "Si -7.696 2.219 23.683", "Si -5.772 3.331 24.470", "Si -5.771 3.331 26.828", "Si -3.840 4.443 27.602", "Si -3.836 4.443 29.956", "Si -1.916 5.542 30.774", "Si 0.001 4.443 18.181", "Si 0.002 4.443 20.538", "Si -9.623 5.554 21.323", "Si -9.622 5.554 23.680", "Si -7.696 6.661 24.465", "Si -7.695 6.658 26.821", "Si -5.774 1.105 27.602", "Si -5.779 1.100 29.955", "Si -3.865 2.221 30.729", "Si -5.723 5.563 33.114", "Si -3.809 0.041 33.926", "Si -3.752 0.102 36.298", "Si -1.905 5.570 33.146", "Si -11.536 0.029 33.949", "Si -0.270 6.629 36.321", "Si -9.557 1.092 36.722", "Si -3.871 2.226 33.078", "Si -1.921 3.293 33.814", "Si -2.035 2.797 36.078", "Si -0.111 4.288 36.748", "Ni -4.299 2.377 37.747", "Ni -4.572 5.535 40.180", "Ni -4.883 6.060 42.744", "Ni -4.939 2.685 40.264", "Si -5.640 4.165 38.643", "Si -2.778 2.322 39.476", "Si -3.789 4.122 41.840", "Si -6.638 5.790 41.185", "Ni -4.554 2.147 42.814", "Ni -7.732 4.339 37.552", "Ni -7.701 0.414 38.001", "Ni -7.431 3.785 40.186", "Ni -7.772 4.379 42.744", "Ni -7.734 1.077 40.351", "Si -8.592 2.424 38.637", "Si -5.672 0.736 39.204", "Si -6.658 2.459 41.898", "Si -9.557 4.107 41.176", "Ni -7.460 0.475 42.821", "Si -11.497 2.229 33.114", "Si -9.583 3.375 33.926", "Si -9.526 3.436 36.298", "Si -7.679 2.236 33.146", "Si -5.762 3.363 33.949", "Si -6.045 3.295 36.321", "Si -3.783 4.426 36.722", "Si -9.645 5.560 33.078", "Si -7.696 6.626 33.814", "Si -7.810 6.131 36.078", "Si -5.885 0.954 36.748", "Ni -10.074 5.711 37.747", "Ni -10.347 2.201 40.180", "Ni -10.658 2.727 42.744", "Ni -10.714 6.019 40.264", "Si -11.414 0.832 38.643", "Si -8.553 5.656 39.475", "Si -9.564 0.789 41.840", "Si -0.864 2.457 41.185", "Ni -10.329 5.480 42.814", "Ni -1.957 1.005 37.552", "Ni -1.926 3.748 38.001", "Ni -1.656 0.451 40.186", "Ni -1.997 1.046 42.744", "Ni -1.960 4.411 40.351", "Si -2.818 5.757 38.637", "Si -11.446 4.070 39.204", "Si -0.883 5.793 41.898", "Si -3.782 0.774 41.176", "Ni -1.685 3.809 42.821", "Ni -7.444 3.816 45.297", "Ni -7.772 4.391 47.810", "Ni -7.776 1.056 45.346", "Si -8.560 2.419 43.704", "Si -5.678 0.750 44.392", "Si -6.656 2.450 46.931", "Si -9.545 4.122 46.233", "Ni -7.448 0.480 47.877", "Ni -7.434 3.799 50.319", "Ni -7.769 4.382 52.898", "Ni -7.778 1.063 50.393", "Si -8.561 2.415 48.752", "Si -5.670 0.744 49.481", "Si -6.653 2.451 52.013", "Si -9.540 4.118 51.316", "Ni -7.439 0.478 52.964", "Ni -4.559 5.482 45.276", "Ni -4.886 6.061 47.808", "Ni -4.886 2.722 45.352", "Si -5.673 4.082 43.699", "Si -2.786 2.410 44.392", "Si -3.771 4.124 46.928", "Si -6.659 5.791 46.233", "Ni -4.556 2.151 47.876", "Ni -4.547 5.467 50.323", "Ni -4.881 6.049 52.898", "Ni -4.890 2.730 50.392", "Si -5.669 4.084 48.750", "Si -2.783 2.410 49.483", "Si -3.766 4.118 52.013", "Si -6.653 5.785 51.316", "Ni -4.552 2.145 52.964", "Ni -10.333 2.148 45.276", "Ni -10.661 2.727 47.808", "Ni -10.661 6.056 45.352", "Si -11.448 0.748 43.699", "Si -8.561 5.744 44.392", "Si -9.546 0.790 46.928", "Si -0.884 2.457 46.233", "Ni -10.331 5.485 47.876", "Ni -10.322 2.133 50.323", "Ni -10.656 2.715 52.898", "Ni -10.665 6.064 50.392", "Si -11.443 0.750 48.750", "Si -8.557 5.744 49.483", "Si -9.540 0.784 52.013", "Si -0.879 2.451 51.316", "Ni -10.326 5.479 52.964", "Ni -1.670 0.482 45.297", "Ni -1.997 1.058 47.810", "Ni -2.001 4.390 45.346", "Si -2.786 5.753 43.704", "Si -11.452 4.084 44.392", "Si -0.882 5.784 46.931", "Si -3.770 0.788 46.233", "Ni -1.674 3.814 47.878", "Ni -1.659 0.465 50.319", "Ni -1.994 1.048 52.898", "Ni -2.004 4.397 50.393", "Si -2.786 5.749 48.752", "Si -11.445 4.078 49.481", "Si -0.879 5.785 52.013", "Si -3.766 0.784 51.316", "Ni -1.665 3.812 52.964"], "doped": ["Si -1.926 3.336 7.958", "Si -0.001 4.447 8.719", "Si 0.007 4.442 11.075", "Si -9.616 5.553 11.862", "Si -9.610 5.549 14.220", "Si -7.684 -0.009 15.006", "Si -7.677 -0.013 17.364", "Si -3.851 0.001 7.959", "Si -1.926 1.113 8.718", "Si -1.918 1.108 11.074", "Si 0.008 2.219 11.862", "Si 0.014 2.215 14.220", "Si -9.609 3.325 15.007", "Si -9.602 3.321 17.365", "Si -9.625 3.336 7.958", "Si -7.700 4.447 8.719", "Si -7.692 4.442 11.075", "Si -5.767 5.553 11.862", "Si -5.760 5.549 14.219", "Si -3.835 -0.009 15.007", "Si -3.828 -0.012 17.365", "Si -0.001 0.001 7.959", "Si -9.625 1.113 8.718", "Si -9.617 1.108 11.074", "Si -7.692 2.219 11.862", "Si -7.685 2.215 14.220", "Si -5.759 3.325 15.007", "Si -5.753 3.322 17.365", "Si -5.775 3.336 7.958", "Si -3.851 4.446 8.719", "Si -3.843 4.442 11.075", "Si -1.917 5.553 11.862", "Si -1.911 5.549 14.220", "Si 0.015 -0.009 15.006", "Si 0.021 -0.013 17.365", "Si -7.700 0.001 7.959", "Si -5.776 1.113 8.718", "Si -5.768 1.108 11.074", "Si -3.842 2.218 11.862", "Si -3.836 2.215 14.220", "Si -1.910 3.325 15.006", "Si -1.903 3.321 17.365", "H -1.925 3.336 6.463", "H -3.851 0.001 6.464", "H -9.625 3.336 6.463", "H -0.001 0.001 6.464", "H -5.775 3.336 6.464", "H -7.700 0.001 6.464", "Si -5.752 1.098 18.151", "Si -5.746 1.094 20.510", "Si -3.821 2.205 21.296", "Si -3.814 2.202 23.654", "Si -1.884 3.306 24.436", "Si -1.874 3.299 26.792", "Si 0.041 4.416 27.588", "Si 0.043 4.411 29.946", "Si -9.595 5.523 30.743", "Si -7.677 4.432 18.153", "Si -7.670 4.428 20.512", "Si -5.744 5.539 21.298", "Si -5.737 5.536 23.657", "Si -3.810 -0.020 24.442", "Si -3.802 -0.021 26.800", "Si -1.876 1.082 27.606", "Si -1.867 1.080 29.975", "Si -11.481 2.197 30.754", "Si -1.902 1.098 18.152", "Si -1.896 1.094 20.511", "Si 0.032 2.203 21.295", "Si 0.040 2.198 23.653", "Si -9.587 3.310 24.447", "Si -9.580 3.306 26.808", "Si -7.658 4.416 27.604", "Si -7.653 4.412 29.971", "Si -5.691 5.518 30.686", "Si -3.827 4.432 18.152", "Si -3.821 4.429 20.510", "Si -1.894 5.538 21.298", "Si -1.887 5.533 23.657", "Si 0.037 -0.023 24.446", "Si 0.044 -0.027 26.807", "Si -9.578 1.083 27.594", "Si -9.571 1.078 29.954", "Si -7.647 2.183 30.758", "Si -9.601 1.097 18.151", "Si -9.594 1.093 20.509", "Si -7.670 2.204 21.299", "Si -7.664 2.200 23.658", "Si -5.739 3.313 24.442", "Si -5.733 3.311 26.801", "Si -3.793 4.417 27.562", "Si -3.779 4.412 29.910", "Si -1.874 5.517 30.759", "Si 0.022 4.432 18.151", "Si 0.029 4.427 20.510", "Si -9.595 5.537 21.297", "Si -9.590 5.533 23.656", "Si -7.665 6.642 24.442", "Si -7.661 6.636 26.800", "Si -5.736 1.084 27.573", "Si -5.736 1.079 29.925", "Si -3.819 2.194 30.695", "Si -5.638 5.505 33.028", "Si -3.772 0.012 33.904", "Si -3.737 0.126 36.289", "Si -1.870 5.539 33.137", "Si -11.522 0.006 33.947", "Si -0.372 6.674 36.338", "Si -9.653 1.158 36.815", "Si -3.817 2.187 33.043", "Si -1.884 3.263 33.803", "Si -2.023 2.811 36.079", "Si -0.192 4.369 36.742", "Ni -4.303 2.387 37.741", "Ni -4.576 5.549 40.217", "Ni -4.901 6.062 42.755", "Ni -4.957 2.688 40.286", "Si -5.595 4.185 38.679", "Si -2.808 2.334 39.499", "Si -3.799 4.123 41.864", "Si -6.657 5.808 41.183", "Ni -4.578 2.154 42.835", "Ni -7.665 4.380 37.584", "Ni -7.777 0.405 37.894", "Ni -7.416 3.805 40.184", "Ni -7.784 4.389 42.743", "Ni -7.748 1.085 40.315", "Si -8.497 2.463 38.580", "Si -5.704 0.734 39.219", "Si -6.681 2.463 41.898", "Si -9.551 4.119 41.152", "Ni -7.478 0.480 42.817", "Si -11.447 2.212 33.120", "Si -9.528 3.346 33.979", "Si -9.579 3.581 36.406", "Si -7.628 2.178 33.130", "Si -5.713 3.318 33.883", "Si -5.986 3.390 36.264", "Si -3.781 4.451 36.709", "Si -9.600 5.519 33.103", "Si -7.586 6.533 33.773", "Si -7.265 5.969 36.042", "Si -5.876 1.039 36.796", "Ni -10.156 5.779 37.777", "Ni -10.316 2.218 40.090", "Ni -10.662 2.740 42.719", "Ni -10.719 6.026 40.263", "Si -11.544 0.841 38.710", "Si -8.554 5.679 39.446", "Si -9.572 0.810 41.817", "Si -0.855 2.452 41.166", "Ni -10.329 5.487 42.798", "Ni -2.019 1.031 37.581", "Ni -1.962 3.750 38.013", "Ni -1.717 0.438 40.216", "Ni -1.996 1.055 42.751", "Ni -1.983 4.408 40.364", "Si -2.862 5.753 38.646", "Si -11.477 4.088 39.189", "Si -0.889 5.796 41.903", "Si -3.809 0.793 41.207", "Ni -1.681 3.812 42.819", "Ni -7.453 3.817 45.299", "Ni -7.778 4.393 47.810", "Ni -7.788 1.060 45.350", "Si -8.575 2.422 43.701", "Si -5.693 0.751 44.400", "Si -6.660 2.452 46.935", "Si -9.553 4.126 46.231", "Ni -7.454 0.482 47.879", "Ni -7.435 3.800 50.319", "Ni -7.768 4.382 52.898", "Ni -7.779 1.064 50.393", "Si -8.561 2.417 48.754", "Si -5.671 0.747 49.481", "Si -6.653 2.451 52.013", "Si -9.540 4.118 51.316", "Ni -7.439 0.478 52.964", "Ni -4.565 5.485 45.275", "Ni -4.890 6.065 47.809", "Ni -4.895 2.725 45.355", "Si -5.691 4.086 43.705", "Si -2.794 2.419 44.391", "Si -3.775 4.128 46.927", "Si -6.663 5.792 46.237", "Ni -4.558 2.153 47.876", "Ni -4.547 5.468 50.325", "Ni -4.881 6.049 52.898", "Ni -4.892 2.733 50.392", "Si -5.671 4.088 48.750", "Si -2.785 2.414 49.482", "Si -3.766 4.118 52.013", "Si -6.653 5.785 51.316", "Ni -4.552 2.145 52.964", "Ni -10.342 2.152 45.286", "Ni -10.661 2.728 47.809", "Ni -10.662 6.064 45.350", "Si -11.440 0.760 43.688", "Si -8.566 5.748 44.393", "Si -9.551 0.790 46.933", "Si -0.889 2.464 46.231", "Ni -10.339 5.486 47.874", "Ni -10.322 2.133 50.319", "Ni -10.656 2.715 52.898", "Ni -10.667 6.065 50.390", "Si -11.449 0.752 48.752", "Si -8.560 5.745 49.483", "Si -9.540 0.784 52.013", "Si -0.879 2.451 51.316", "Ni -10.326 5.479 52.964", "Ni -1.671 0.490 45.294", "Ni -1.999 1.063 47.809", "Ni -2.003 4.395 45.344", "Si -2.790 5.761 43.706", "Si -11.451 4.091 44.382", "Si -0.888 5.789 46.928", "Si -3.773 0.792 46.233", "Ni -1.675 3.819 47.876", "Ni -1.660 0.467 50.319", "Ni -1.994 1.048 52.898", "Ni -2.006 4.400 50.393", "Si -2.790 5.752 48.750", "Si -11.448 4.079 49.482", "Si -0.879 5.785 52.013", "Si -3.766 0.784 51.316", "Ni -1.665 3.812 52.964", "F -9.298 0.990 35.207"]}, "notes_on_the_results": {"warnings": ["At the interface r²SCAN puts F 0.33 eV lower in place of Si, so the main values aren't those of its lowest site.", "Inside NiSi, r²SCAN puts F 0.49 eV lower in place of Si, so the main value from there isn't counted from its lowest site."]}, "run_times": ["r²SCAN relaxation in our DFT code, 47 runs (226 to 227 atoms): 199 to 830 s each on 16 vCPUs (AMD EPYC).", "search of the dopant's sites with the learned potential PET-MAD (226 atoms): 1,116 s on 16 vCPUs (Intel Xeon).", "r²SCAN single point in our DFT code, 29 runs (2 to 227 atoms): 3 to 1,147 s each on 16 vCPUs (AMD EPYC, Intel Xeon).", "r²SCAN relaxation in our DFT code, 6 runs (227 to 453 atoms): 405 to 939 s each on 32 vCPUs (AMD EPYC).", "HSE06 single point in our DFT code, 6 runs (226 to 227 atoms): 446 to 598 s each on 32 vCPUs (AMD EPYC).", "HSE06 single point in our DFT code, 7 runs (2 to 227 atoms): 7 to 435 s each on 16 vCPUs (AMD EPYC).", "r²SCAN single point in our DFT code, 4 runs (452 to 453 atoms): 353 to 976 s each on 32 vCPUs (AMD EPYC).", "r²SCAN band edges of a bulk crystal in our DFT code, 2 runs (2 atoms): 5 s each on 16 vCPUs (AMD EPYC).", "HSE06 band edges of a bulk crystal in our DFT code (2 atoms): 7 s on 16 vCPUs (AMD EPYC)."]}